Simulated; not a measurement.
{"formula": "SrCaSn", "space_group": "Pnma", "property": "electronic permittivity and Born charges", "method": {"name": "HSE06 perturbation theory, with the ions held, on the structure from r²SCAN", "program": "dft", "known_error": "In our tests of HSE06 on 19 crystals without moments, the electronic permittivity was typically 2% from the measured one, and at worst 35% too low."}, "notes": ["The structure's stability wasn't tested in HSE06.", "The values leave out spin–orbit coupling."], "caution": "Some of these results are doubtful; see the notes after them.", "values": {"electronic_permittivity": null, "refractive_index": null, "principal_refractive_indices": null, "birefringence": null, "reflectance_below_the_gap": null, "electronic_polarisability_Å3_per_formula_unit": null, "electronic_permittivity_tensor": null, "born_charges_e": null}, "structure": {"cell": {"a": 8.455, "b": 5.17, "c": 9.609}, "sites": [["Sr", "4c", 0.0211, 0.25, 0.1821], ["Ca", "4c", 0.1488, 0.25, 0.5714], ["Sn", "4c", 0.2652, 0.25, 0.8916]], "relaxed_in": "r²SCAN", "starting_structure": "a measured one from the Crystallography Open Database"}, "ground_state": {"method": "r²SCAN", "program": "dft", "energy_above_hull_meV_per_atom": 0, "magnetic_order": "none"}, "notes_on_the_results": {"notes": ["The numbers that follow are only as calculated, and are too unsure to count as results. The response to a field didn't converge with the k-points of our usual mesh, and no finer one was run.", "Electronic permittivity ε∞, with the ions held: 12.39 along a, 11.88 along b and 12.27 along c, with a mean of 12.18. Well below the gap and above the vibrations, the mean gives a refractive index of 3.490, and the birefringence is 0.073.", "Born charges in e, as means over directions: Sr +2.23, Ca +1.65, Sn −3.88.", "Where the gap without exact exchange is narrow or closed, as it is here, HSE06's electronic permittivity can be far off.", "The remaining notes are on the crystal's structure and ground state.", "At its size, the gap in r²SCAN is typically 20 to 40% too narrow, by our tests, and can be under half the real one."]}, "run_times": {"this_property": ["HSE06 single point (12 atoms, 24 k-points): 24 s on 16 vCPUs (AMD EPYC).", "HSE06 DFPT permittivity and Born charges with their ground state (12 atoms, 24 k-points): 19 min on 32 vCPUs (AMD EPYC).", "Together these used 10 vCPU-hours."]}}